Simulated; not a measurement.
{"formula": "Li8SiO6", "space_group": "P6_3cm", "property": "Seebeck coefficient against doping and temperature", "of": {"carriers": "holes"}, "method": {"name": "Boltzmann equation at a constant relaxation time, on HSE06's bands with spin–orbit coupling, as our own script fitted them to its levels and r²SCAN's", "program": "The DFT code and BoltzTraP2 26.3.1", "known_error": "In our only tests with gaps over 1 eV in r²SCAN, on three oxides and TiCoSb, whose gaps reach 2.2 eV, it fell short of all 14 measured coefficients, typically by a third. Our checks add no k-points between the lines that a note describes, so a value can occasionally be off by several times what they show, above all where many bands cross near an edge, as in a supercell."}, "notes": ["Each mass is that of one parabolic band with as many holes and the same conductivity or Seebeck coefficient.", "The values without an axis are for grains of all orientations side by side.", "While one sign of carrier conducts, the coefficient depends on how the relaxation time changes with energy, and not on its length. The second set of values has scattering in proportion to the density of states, which in doped crystals missed measurements by more, nearly always falling short, and sometimes had the wrong sign.", "Doping only moves the Fermi level in the static crystal's bands, which is crude at 10²¹ per cm³. Phonon drag and polarons are left out, and whether the crystal can be so doped or so heated isn't calculated.", "The remaining notes are on the crystal's structure and ground state.", "The gap in r²SCAN is typically 20 to 30% too narrow, by our tests."], "caution": "Some of these results are doubtful; see the notes after them.", "values": {"net_doping_per_cm3": [1e+18, 1e+19, 1e+20, 1e+21], "seebeck_coefficient_microvolt_per_K": {"300 K": [784, 586, 389, 198], "600 K": [853, 655, 456, 259], "900 K": [886, 687, 489, 291]}, "seebeck_coefficient_with_scattering_by_density_of_states_microvolt_per_K": {"300 K": [714, 516, 322, 148], "600 K": [854, 656, 459, 272], "900 K": [905, 707, 509, 314]}, "seebeck_coefficient_by_axis_microvolt_per_K": {"a": {"300 K": [790, 592, 395, 203], "600 K": [858, 659, 461, 264], "900 K": [887, 689, 490, 292]}, "c": {"300 K": [null, null, null, null], "600 K": [null, null, null, null], "900 K": [null, null, null, null]}}, "conductivity_over_relaxation_time_1e18_per_ohm_m_s": {"300 K": [0.0037, 0.037, 0.37, 3.5], "600 K": [0.0028, 0.028, 0.28, 2.7], "900 K": [0.0023, 0.023, 0.23, 2.2]}, "conductivity_over_relaxation_time_by_axis_1e18_per_ohm_m_s": {"a": {"300 K": [0.0045, 0.045, 0.45, 4.4], "600 K": [0.0035, 0.035, 0.35, 3.4], "900 K": [0.003, 0.03, 0.3, 2.9]}, "c": {"300 K": [null, null, null, null], "600 K": [null, null, null, null], "900 K": [null, null, null, null]}}, "fermi_level_below_the_valence_band_top_eV": {"300 K": [-0.17, -0.11, -0.05, 0.02], "600 K": [-0.4, -0.28, -0.16, -0.03], "900 K": [-0.65, -0.47, -0.29, -0.1]}, "conductivity_mass_in_electron_masses": {"300 K": [7.6, 7.6, 7.7, 8.0], "600 K": [10, 10, 10, 11], "900 K": [12, 12, 12, 13]}, "seebeck_mass_in_electron_masses": {"300 K": [9.5, 9.5, 9.5, 9.4], "600 K": [8.1, 8.1, 8.1, 7.9], "900 K": [6.9, 6.9, 6.9, 6.8]}, "highest_power_factor_over_relaxation_time_1e10_W_per_m_K2_s": {"300 K": 14, "600 K": 18, "900 K": 19}, "doping_at_that_power_factor_per_cm3": {"300 K": 1e+21, "600 K": 1e+21, "900 K": 1e+21}, "seebeck_coefficient_at_that_power_factor_microvolt_per_K": {"300 K": 198, "600 K": 259, "900 K": 291}, "gap_of_these_bands_eV": 6.45}, "structure": {"cell": {"a": 5.389, "c": 10.572}, "sites": [["Li", "4b", "1/3", "2/3", 0], ["Li", "6c", 0.3087, 0, 0.1416], ["Li", "6c", 0.3931, 0, 0.7822], ["Si", "2a", 0, 0, 0.4122], ["O", "2a", 0, 0, 0.2545], ["O", "4b", "1/3", "2/3", 0.1921], ["O", "6c", 0.2887, 0, 0.9587]], "relaxed_in": "r²SCAN", "starting_structure": "a measured one from the Crystallography Open Database"}, "ground_state": {"method": "r²SCAN", "program": "dft", "energy_above_hull_meV_per_atom": 0, "magnetic_order": "none"}, "notes_on_the_results": {"notes": ["The holes are so heavy that they may hop rather than move in bands, which the calculation assumes.", "The bands are r²SCAN's, corrected by a fit to HSE06's own levels at 36 k-points. Near the edges the fit misses a point that is left out of it by about 1 meV, on average.", "The bands have a gap of 6.45 eV, against a gap of 5.39 eV in r²SCAN with spin–orbit coupling.", "Within 0.3 eV of their top, the valence bands have maxima at Γ (one valley), at Γ (one valley, 0.02 eV lower), at A (one valley, shared by 2 bands, 0.04 eV lower) and at Γ (one valley, 0.22 eV lower). Valleys with a barrier of under 15 meV between them count as one. Where two bands cross, the interpolation can make the crossing look like a valley.", "The sums count the calculated bands' states within 1.2 eV of the band edges, with BoltzTraP2's limit on the Fermi function's argument (fd._FD_XMAX) set to 60. For the second set, our script finds the mean squared velocity at each energy in bins of 0.005 meV, on up to eight randomly shifted k-meshes.", "BoltzTraP2 interpolated the bands from 108 k-points that symmetry leaves distinct, and misses further points near the edges by about 1 meV. The crystal's lattice planes lie up to 10.6 Å apart, so each k-point near a band edge was put on a line of 16 across the zone, at right angles to those planes. As a check, the sums were repeated with lines of half as many, and with a Fourier series that is smoother from one line to the next, each time with other random shifts. That changes the given tables of Seebeck coefficients and conductivities by 2% or less, with a coefficient's size taken as at least 86 μV/K and at most 500. Any that it changes by over 5%, or doesn't give, is null, as is an axis's coefficient wherever its conductivity is. So is any mass or power factor that rests on one, or itself changes by over 10%, or whose best doping isn't settled.", "The highest power factor is sought among the dopings of 10¹⁷ to 10²¹ per cm³ that give the coefficient the carriers' own sign, and leave the Fermi level within 0.5 eV of the gap. At 300, 600 and 900 K it is still rising at one of those limits."]}, "run_times": {"this_property": ["r²SCAN+SOC single point with band energies, 3 runs (30 atoms, 75 k-points): from 10 s (bands at 6 k-points) to 33 s (bands at 34 k-points) on 16 vCPUs (AMD EPYC), summing to 62 s.", "Gaussian-process model of a hybrid's correction to the bands, 3 runs: 1 to 2 s each on 4 vCPUs (AMD EPYC), summing to 4 s.", "HSE06+SOC single point with band energies, 2 runs (30 atoms, 18 k-points, light settings): 3.6 min (bands at 12 k-points) and 6.3 min (bands at 18 k-points) on 16 vCPUs (AMD EPYC).", "r²SCAN+SOC single point with band energies (30 atoms, 75 k-points, bands at 76 k-points): 2.1 min on 16 vCPUs (Intel Xeon).", "BoltzTraP2, band interpolation and Boltzmann transport, 3 runs (30 atoms, 28 bands): from 35 s (60 irreducible k-points) to 48 s (108 irreducible k-points) on 4 vCPUs (Intel Xeon), summing to 2.2 min.", "BoltzTraP2, band interpolation and search for valleys (30 atoms, 28 bands, 38 irreducible k-points): 3 s on 4 vCPUs (Intel Xeon).", "Together these used 3.6 vCPU-hours."]}}